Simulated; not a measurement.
{"formula": "EuAg2Si2", "space_group": "I4/mmm", "property": "relaxed structure and formation energy", "method": {"name": "r²SCAN", "program": "dft", "known_error": "On alloys and other crystals with few anions or none in our tests, it missed measured formation enthalpies by 0.05 eV per atom and volumes by 1.5% on average. Its competing phases and elements may have used one too. Put on one zero, their energies agreed within 0.13 meV per atom in nine of ten, but about one magnetic run in fifty ended in another state."}, "notes": ["A learned potential took the relaxation's first steps, and DFT finished it. No distortion of lower symmetry was looked for, except any that an order of spins or orbitals brings, so the crystal may be unstable against one.", "The hull is built from a list of measured and predicted phases of these elements, in the same method. Most of those were relaxed by a learned potential and then loosely by DFT, which in a few left the potential's cell as it was.", "In our tests the cohesive energies of 22 transition metals missed by 0.4 eV per atom on average, and a compound carries its elements' errors in proportion.", "The states at the Fermi level are averaged over about 0.1 eV.", "The formation energy is relative to distorted bcc Eu (antiferromagnetic in r²SCAN), fcc Ag and diamond Si.", "Our list of phases has no other structure of this formula, so none was compared.", "r²SCAN puts Eu's filled 4f levels too high, which narrows the gap of a compound of divalent Eu or closes it, and its volume can be 5% too small.", "r²SCAN can choose the wrong magnetic order in a metal."], "structure": {"cell": {"a": 4.279, "c": 10.599}, "sites": [["Eu", "2a", 0, 0, 0], ["Ag", "4d", 0, 0.5, 0.25], ["Si", "4e", 0, 0, 0.3913]], "relaxed_in": "r²SCAN", "before_relaxation": {"source": "a measured one from the Crystallography Open Database", "space_group": "I4/mmm", "cell": {"a": 4.309, "c": 10.49}, "sites": [["Eu", "2a", 0, 0, 0], ["Ag", "4d", 0, 0.5, 0.25], ["Si", "4e", 0, 0, 0.378]]}}, "values": {"formation_energy_eV_per_atom": -0.376, "energy_above_hull_meV_per_atom": 0, "cohesive_energy_eV_per_atom": 3.83, "band_gap_eV": 0.0, "states_at_fermi_level_per_eV_per_atom": 0.44, "unenhanced_sommerfeld_coefficient_mJ_per_K2_per_mol_of_atoms": 1.03, "density_g_per_cm3": 7.25, "volume_Å3_per_atom": 19.41, "magnetic_order": "antiferromagnetic", "kind_of_order_is_decided_in_this_method": true, "net_moment_μB_per_formula_unit": 0.0, "dimensions_of_bonding": 3, "is_polar": false, "nearest_neighbours_Å": {"Si–Si": 2.3, "Ag–Si": 2.61, "Eu–Si": 3.24}, "neighbours": {"Eu": "8 Si at 3.24 Å and 8 Ag at 3.41 Å", "Ag": "4 Si at 2.61 Å, 4 Ag at 3.03 Å and 4 Eu at 3.41 Å", "Si": "1 Si at 2.30 Å, 4 Ag at 2.61 Å and 4 Eu at 3.24 Å"}, "lowest_mixture_of_other_formulas": [{"formula": "EuAgSi2", "space_group": "Cmcm", "share_of_atoms": 0.8, "formation_energy_eV_per_atom": -0.448, "structure_is_by_analogy": true}, {"formula": "Ag", "share_of_atoms": 0.2}], "energy_above_that_mixture_meV_per_atom": -17}, "measured": ["Measured at an unlisted temperature: a = 4.309 Å and c = 10.490 Å (Mayer et al., Journal of the Less Common Metals, 1973; COD 1509795). The relaxed volume is 0.4% smaller. In the measured cell, the relaxed fractional coordinates put every atom within 0.14 Å of its measured place. One Si atom's nearest Si in the measured crystal lies at 2.56 Å, and in the relaxed one those two lie 2.30 Å apart. Either the calculation or the measurement may be at fault, since published coordinates are often much less sure than the cell.", "Measured: volume 19.48 Å³/atom (diffraction).", "Measured: volume 19.37 Å³/atom (diffraction)."], "notes_on_the_results": {"notes": ["The relaxed crystal is itself among the listed phases, one from the Materials Project, and the Materials Project or the COD lists a sample in its space group."]}, "run_times": {"relaxation_and_ground_state": ["r²SCAN single point, 7 runs (spin-polarised): from 7 s (5 atoms, 128 k-points) to 23 s (10 atoms, 256 k-points, light settings) on 4 vCPUs, summing to 1.8 min.", "r²SCAN single point, 2 runs (10 atoms, spin-polarised): 14 s (288 k-points, light settings) and 18 s (512 k-points) on 16 vCPUs (AMD EPYC).", "r²SCAN relaxation (5 atoms, 400 k-points, spin-polarised, 4 steps): 17 s on 4 vCPUs (AMD EPYC).", "r²SCAN relaxation, 2 runs (spin-polarised): 7 s (5 atoms, 864 k-points, 4 steps) and 30 s (10 atoms, 512 k-points, 5 steps) on 16 vCPUs (AMD EPYC).", "r²SCAN single point with band energies (10 atoms, 512 k-points, bands at 314 k-points, spin-polarised): 34 s on 16 vCPUs (AMD EPYC).", "Together these used 36 vCPU-minutes."]}}